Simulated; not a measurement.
{"step": "H2O* + O* → 2 OH*", "face": "NbSi₂(10-12)", "about": "Part of a network of reactions for the thermal atomic layer deposition of NbSi2 on itself. The slab was cut from the crystal at rev-vdW-DF2's lattice (a = 4.810, c = 6.607 Å), and is 7.6 Å thick, with its lowest 52% of atoms held and Si outermost. In rev-vdW-DF2 it had the lowest surface energy, by only 1 to 3%, of 24 endings of 6 low-index faces that aren't polar, each in its smallest cell, at chemical potentials midway between those of the film's equilibria with its two neighbouring solids. In rev-vdW-DF2's tests of this slab with Cl, CO and an adatom, a finer k-mesh than the energies' moved an energy of adsorption by up to 0.006 eV (0.5%), a wider cell (where the site was the same) by 0.01 eV (1.0%), and more held layers by 0.03 eV (2.5%), where the percentages are of those energies' mean size.", "method": "Plane-wave PAW DFT in our DFT code. rev-vdW-DF2 made the structures and vibrations, from starts that learned potentials proposed, and r²SCAN+rVV10, optB88-vdW and RPBE are single points on those structures. optB88-vdW is close kin to rev-vdW-DF2, so their agreement shows little, and RPBE has no dispersion, so it binds large fragments too weakly. A star marks what is adsorbed. Each fragment is alone in its cell on a clean face, where a film that grows is crowded and rough. Energies are electronic, with no zero-point energy unless they say so. The slab is Nb27Si60, with its lowest 45 atoms held, in a cell of 1.53 nm² by 22.5 Å, with a dipole correction. Its k-mesh is 2×2 shifted for structures and 3×3 shifted for energies, which are extrapolated from a Gaussian smearing of 0.2 eV. Each energy had a search for lower electronic states. rev-vdW-DF2's also tested for a magnet, and the other methods have spin only where it found one. Wavenumbers are with the slab held still, so by the reduced mass the stretch of a bond to one of its atoms is too low, by up to about half where that atom is much the lighter. Reactants and products are each at their lowest found, and apart, from runs that aren't among those timed here. Atoms count as bonded within 1.22 times the sum of their covalent radii plus 0.1 Å, and hollows of different stacking aren't told apart.", "search": "The learned potential PET-MAD began 18 scans and 40 guesses with the bonds half made, and refined the lowest, which it also tried at 24 other places. Another learned potential climbed from 32 copies of the lowest tops. DFT tried 3 of the lowest paths, and a lower one may exist. Moves between sites and conformers are taken to be faster than the step. One calculator jumped between all these structures, which is the likely cause of any warning on its trajectory's energy.", "known_errors": ["Against 15 barriers of small molecules on Ru, Rh, Ir and NiAl, derived from measurements (three are those of functionals that match molecular beams, one of them RPBE), the mean absolute error was 0.41 eV (46% of the mean size) in rev-vdW-DF2, 0.50 (55%) in r²SCAN+rVV10, 0.35 (39%) in optB88-vdW and 0.16 (18%) in RPBE. On average rev-vdW-DF2 put the 7 from the gas 0.56 eV (77%) too low, the 5 splittings on the surface 0.29 eV (31%) too low and the 3 recombinations 0.28 eV (22%) too high. In rev-vdW-DF2, 29 differences between them of over 0.2 eV (0.87 on average) were 58% off, and 86% had the right sign. So rev-vdW-DF2 missed our pass mark (0.2 eV and 25%, with differences under 50% off and 85% right in sign). RPBE met it. Trends between faces are barely tested. No measured case had a halogen, a precursor or a large ligand, or was on Mo or a silicide.", "A random 162 steps were searched again on PET-MAD alone, about three times as hard and from another seed. In rev-vdW-DF2 its top was over 0.1 eV lower (about 14% of a typical barrier) in 24, and that much higher in 11. Only 10 of the lower ones were converged saddles that lead to the products, and those were at most 0.5 eV lower.", "As a test of the program alone, VASP made r²SCAN+rVV10 single points on the same structures for 1099 steps of smaller fragments without spin. Its barriers differed from our DFT code's by a mean 0.004 eV (0.6% of their mean size), and by at most 0.03."], "outcome": "The top is a saddle that was converged on DFT's forces, with a negative curvature along its mode. DFT relaxations from its two sides gave the structures before and after it. Those could stop at 0.05 eV/Å, so either may be a shelf and no true minimum.", "top_above_the_reactants_eV": {"rev-vdW-DF2": 0.12, "r²SCAN+rVV10": 0.17, "optB88-vdW": 0.2, "RPBE": 0.21, "range": "0.09 eV, 51% of their mean size (0.08 eV without RPBE)"}, "reaction_energy_eV": {"rev-vdW-DF2": -0.58, "r²SCAN+rVV10": -0.74, "optB88-vdW": -0.5, "RPBE": -0.57, "range": "0.24 eV, 40% of their mean size (0.24 eV without RPBE)", "signs": "agree"}, "rates": {"about": "By transition-state theory, at kT/h over the highest in free energy of the top and the two sides, with no tunnelling, diffusion or count of equivalent paths. Where two fragments meet, a constant is per site, and is to be multiplied by both coverages. The adsorbate's atoms vibrate harmonically on a rigid slab, with imaginary modes and those under 50 cm⁻¹ raised to that, which understates the entropy of what is loosely bound.", "°C": [200, 300, 400], "forward": {"rev-vdW-DF2_zero_point_change_to_the_top_eV": -0.07, "rev-vdW-DF2_prefactor_over_the_top_at_300_°C_per_s": "2.3e+11", "log10_rate_constant_per_s": {"rev-vdW-DF2": [10.9, 10.9, 10.9], "r²SCAN+rVV10": [10.3, 10.5, 10.6], "optB88-vdW": [10.0, 10.2, 10.3], "RPBE": [10.0, 10.1, 10.3], "range": [0.9, 0.8, 0.6], "range_without_RPBE": [0.9, 0.7, 0.6]}}, "backward": {"rev-vdW-DF2_zero_point_change_to_the_top_eV": -0.09, "rev-vdW-DF2_prefactor_over_the_top_at_300_°C_per_s": "3.6e+12", "log10_rate_constant_per_s": {"rev-vdW-DF2": [6.0, 7.2, 8.0], "r²SCAN+rVV10": [3.8, 5.4, 6.4], "optB88-vdW": [6.0, 7.1, 7.9], "RPBE": [5.3, 6.5, 7.4], "range": [2.2, 1.8, 1.6], "range_without_RPBE": [2.2, 1.8, 1.6]}}}, "in_rev-vdW-DF2": {"apart": {"H2O*": "O to 1 Nb", "O*": "O to 2 Nb and 1 Si", "OH*": "O to 1 Nb and 1 Si"}, "along_the_path": {"before": {"eV_against_the_top_on_the_structures_mesh": -0.1, "parting_O1–H3_Å": 1.01, "forming_H3–O4_Å": 1.7, "bonded": "O to 1 Nb; O to 1 Nb and 1 Si"}, "top": {"eV_against_the_top_on_the_structures_mesh": 0.0, "parting_O1–H3_Å": 1.14, "forming_H3–O4_Å": 1.32, "bonded": "O to 1 Nb and 1 Si (×2)"}, "after": {"eV_against_the_top_on_the_structures_mesh": -0.31, "parting_O1–H3_Å": 1.77, "forming_H3–O4_Å": 1.0, "bonded": "O to 1 Nb and 1 Si (×2)"}}, "at_the_top": {"bonds_to_the_slab_Å": {"O1–Si(s)": [2.2], "O1–Nb(s)": [2.4], "O4–Si(s)": [1.68], "O4–Nb(s)": [2.17]}, "own_bonds_Å": {"O1–H2": 0.97, "O1–H3": 1.14}, "bader_charge_e": -1.46, "bader_charges_e": {"O1": -1.25, "H2": 0.58, "H3": 0.62, "O4": -1.42}, "work_function_eV": {"clean": 4.98, "with_it": 4.68}, "d_band_centre_of_the_bonded_atoms_when_clean_eV": 0.62, "largest_move_of_a_slab_atom_Å": 0.16, "wavenumbers_cm-1": "347i 183 220 335 425 450 544 704 977 1200 1589 3660", "structure_Å": "O1 0.00 0.00 0.97; H2 -0.05 0.56 1.76; H3 0.40 -1.05 1.15; O4 0.83 -2.28 0.97; Nb(s) 0.80 0.88 -1.11; Si(s) -1.72 -0.20 -0.39; Nb(s) 2.19 -2.01 -0.70; Si(s) -0.19 -3.21 0.02"}}, "notes_on_the_results": {"doubts": ["O* moves an atom of the slab by 0.78 Å, so it doesn't simply lie on the face as that was cut."]}, "run_times": ["a search for a fragment's poses with the learned potential PET-MAD (90 atoms): 194 s on 16 vCPUs (Intel Xeon).", "a search for a step's saddles with the learned potential PET-MAD (91 atoms): 419 s on 16 vCPUs (AMD EPYC).", "rev-vdW-DF2 search for a saddle and its ends in our DFT code, with the learned potential PET-MAD choosing the steps, 2 runs (91 atoms): 261 to 389 s each on 16 vCPUs (AMD EPYC).", "rev-vdW-DF2 relaxation of a slab in our DFT code (87 atoms): 33 s on 16 vCPUs (AMD EPYC).", "rev-vdW-DF2 single point on a slab in our DFT code, with a search for lower electronic states, 3 runs (87 to 91 atoms): 16 to 208 s each on 16 vCPUs (AMD EPYC).", "r²SCAN+rVV10 single point on a slab in our DFT code, with a search for lower electronic states, 2 runs (87 to 91 atoms): 126 to 399 s each on 16 vCPUs (AMD EPYC, Intel Xeon).", "optB88-vdW single point on a slab in our DFT code, with a search for lower electronic states, 2 runs (87 to 91 atoms): 36 to 131 s each on 16 vCPUs (AMD EPYC, Intel Xeon).", "RPBE single point on a slab in our DFT code, with a search for lower electronic states, 2 runs (87 to 91 atoms): 31 to 36 s each on 16 vCPUs (AMD EPYC).", "searches for saddles and their ends with a learned potential, and not DFT (91 atoms): 10 s on one shared H100.", "rev-vdW-DF2 force constants of an adsorbate by finite differences in our DFT code (91 atoms): 793 s on 16 vCPUs (Intel Xeon)."]}